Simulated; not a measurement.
{"material": "Mn₃NiN on ZnO(000-1)", "family": "contacts to zinc oxide and gallium oxide", "design": {"semiconductor": "ZnO", "face": "(000-1)", "contact": "Mn3NiN"}, "method": "Our DFT code. The contact is strained by up to 7% to fit the semiconductor's face, in up to eight orientations. For each, the learned potential PET-MAD searches where the two crystals end and how their outer atoms lie. Cells are ranked by its interface energy plus its energy for straining 1 nm of the contact. The lowest four, of those within 0.4 J/m² of the lowest, are relaxed in r²SCAN with PAW at 480 eV. Each alternates semiconductor and contact, with no vacuum and two interfaces, which are searched separately. Unless the face is polar, its barrier is the mean of the two. The electrostatic potential in the semiconductor's middle places the bulk's HSE06 band edges against r²SCAN's Fermi level, and the result is the mean over the cells. A cell's k-mesh is shifted to leave out the zone's centre and its other high-symmetry points, so that r²SCAN's narrow gap holds the Fermi level back less. VASP supplied the edges' small steps from the k-mesh to the true extrema, and the valence edge's rise by spin–orbit coupling.", "check_against_measurements": {"summary": "This method failed its comparison with measurements on such contacts. Against published electron barriers of 28 contacts on ZnO and β-Ga₂O₃, it was 0.57 eV off (root mean square), and 0.28 eV too low on average. The difference between two contacts was 0.75 eV off, which is worse than the 0.25 eV of predicting none, as it makes barriers vary with the metal far more than measured ones do. Compounds and interface energies are unchecked. That comparison came before the search was made to favour stoichiometric faces, and a rerun of most of its cases was still worse than predicting none. The calculated gaps of ZnO and β-Ga₂O₃ are only 2.50 and 4.19 eV, against a measured 3.35 (as quoted in Allen's thesis, University of Canterbury, 2008) and 4.88 (as quoted by Mock et al., Physical Review B 96, 245205, 2017), so hole barriers are probably too low. So these values are this method's, and aren't known to be a real contact's.", "properties": {}}, "no_result": "2 of its 2 cells gave no result, as their electrons didn't reach self-consistency, their distances or energies were impossible, or their runs were lost.", "run_times": ["structure search with the learned potential PET-MAD, 2 runs (87 to 144 atoms): 607 to 875 s each on 16 vCPUs (AMD EPYC)."]}